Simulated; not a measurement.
{"formula": "Ba2Cu2S3", "space_group": "C2/m", "property": "Seebeck coefficient against doping and temperature", "of": {"carriers": "electrons"}, "method": {"name": "Boltzmann equation at a constant relaxation time, on r²SCAN's bands with spin–orbit coupling and without rVV10", "program": "The DFT code and BoltzTraP2 26.3.1", "known_error": "In our tests on 18 doped crystals with gaps under 1 eV in r²SCAN, it missed 76 measured coefficients by 24 μV/K in the median, and nine in ten by under 100."}, "notes": ["BoltzTraP2 interpolated the bands from 491 k-points that symmetry leaves distinct, and misses further points near the edges by about 1 meV.", "Each mass is that of one parabolic band with as many electrons and the same conductivity or Seebeck coefficient. Those are of the electrons alone, and count the undoped crystal's own among them.", "The values without an axis are for grains of all orientations side by side. In so low a symmetry the axes are the conductivity's principal ones, which are found anew at each doping and temperature.", "While one sign of carrier conducts, the coefficient depends on how the relaxation time changes with energy, and not on its length. The second set of values has scattering in proportion to the density of states, which in doped crystals missed measurements by more, nearly always falling short, and sometimes had the wrong sign.", "The highest power factor is sought among the dopings of 10¹⁷ to 10²¹ per cm³ that give the coefficient the carriers' own sign, and leave the Fermi level within 0.5 eV of the gap.", "Doping only moves the Fermi level in the static crystal's bands, which is crude at 10²¹ per cm³. Phonon drag and polarons are left out, and whether the crystal can be so doped or so heated isn't calculated.", "The remaining notes are on the crystal's structure and ground state.", "r²SCAN+rVV10 puts Cu's and Ag's filled d levels too high, so such a compound's gap is typically 0.6 to 1.1 eV too narrow, and can close."], "caution": "Some of these results are doubtful; see the notes after them.", "structure": {"cell": {"a": 13.72, "b": 4.12, "c": 6.376, "beta": 99.47}, "sites": [["Ba", "4i", 0.3552, 0, 0.7706], ["Cu", "4i", 0.1124, 0, 0.7707], ["S", "2a", 0, 0, 0], ["S", "4i", 0.3255, 0, 0.2758]], "relaxed_in": "r²SCAN+rVV10", "starting_structure": "a calculated one from the Alexandria database"}, "values": {"net_doping_per_cm3": [1e+18, 1e+19, 1e+20, 1e+21], "seebeck_coefficient_microvolt_per_K": {"300 K": [-448, -254, -94, -22], "600 K": [-532, -344, -162, -48], "900 K": [-312, -378, -210, -73]}, "seebeck_coefficient_with_scattering_by_density_of_states_microvolt_per_K": {"300 K": [-396, -206, -60, -12], "600 K": [-483, -290, -114, -22], "900 K": [-410, -335, -157, -34]}, "seebeck_coefficient_by_axis_microvolt_per_K": {"best conducting": {"300 K": [-450, -256, -96, -24], "600 K": [-543, -349, -168, -49], "900 K": [-164, -400, -218, -74]}, "second": {"300 K": [-447, -253, -93, -21], "600 K": [-524, -342, -160, -46], "900 K": [-494, -358, -207, -71]}, "third": {"300 K": [-447, -253, -92, -19], "600 K": [-525, -340, -157, -45], "900 K": [-284, -369, -203, -72]}}, "conductivity_over_relaxation_time_1e18_per_ohm_m_s": {"300 K": [0.063, 0.63, 6.0, 45], "600 K": [0.061, 0.59, 5.7, 45], "900 K": [0.19, 0.6, 5.4, 45]}, "conductivity_over_relaxation_time_by_axis_1e18_per_ohm_m_s": {"best conducting": {"300 K": [0.076, 0.76, 7.3, 64], "600 K": [0.074, 0.73, 7.2, 64], "900 K": [0.23, 0.74, 7.0, 63]}, "second": {"300 K": [0.066, 0.65, 6.2, 43], "600 K": [0.063, 0.61, 5.8, 43], "900 K": [0.21, 0.61, 5.5, 43]}, "third": {"300 K": [0.048, 0.48, 4.5, 28], "600 K": [0.046, 0.44, 4.2, 28], "900 K": [0.15, 0.44, 3.9, 28]}}, "undoped_seebeck_coefficient_microvolt_per_K": {"600 K": -348, "900 K": -251}, "undoped_seebeck_coefficient_with_scattering_by_density_of_states_microvolt_per_K": {"600 K": -577, "900 K": -409}, "undoped_seebeck_coefficient_by_axis_microvolt_per_K": {"best conducting": {"600 K": -164, "900 K": -70}, "second": {"600 K": -639, "900 K": -501}, "third": {"600 K": -271, "900 K": -219}}, "undoped_conductivity_over_relaxation_time_1e18_per_ohm_m_s": {"600 K": 0.01, "900 K": 0.17}, "undoped_conductivity_over_relaxation_time_by_axis_1e18_per_ohm_m_s": {"best conducting": {"600 K": 0.012, "900 K": 0.21}, "second": {"600 K": 0.0098, "900 K": 0.17}, "third": {"600 K": 0.0083, "900 K": 0.13}}, "undoped_carriers_of_each_sign_per_cm3": {"600 K": 1.3e+17, "900 K": 2.3e+18}, "fermi_level_above_the_conduction_band_bottom_eV": {"300 K": [-0.07, 0.0, 0.1, 0.43], "600 K": [-0.19, -0.07, 0.08, 0.43], "900 K": [-0.26, -0.16, 0.04, 0.41]}, "conductivity_mass_in_electron_masses": {"300 K": [0.45, 0.45, 0.47, 0.63], "600 K": [0.47, 0.47, 0.49, 0.63], "900 K": [0.5, 0.5, 0.52, 0.63]}, "seebeck_mass_in_electron_masses": {"300 K": [0.7, 0.7, 0.72, 0.73], "600 K": [0.72, 0.72, 0.74, 0.8], "900 K": [0.74, 0.74, 0.76, 0.84]}, "highest_power_factor_over_relaxation_time_1e10_W_per_m_K2_s": {"300 K": 5.6, "600 K": 15, "900 K": 27}, "doping_at_that_power_factor_per_cm3": {"300 K": 5e+19, "600 K": 2e+20, "900 K": 3e+20}, "seebeck_coefficient_at_that_power_factor_microvolt_per_K": {"300 K": -130, "600 K": -132, "900 K": -140}, "gap_of_these_bands_eV": 0.68}, "ground_state": {"method": "r²SCAN+rVV10", "program": "dft", "energy_above_hull_meV_per_atom": 83, "magnetic_order": "none"}, "notes_on_the_results": {"notes": ["The undoped crystal's own electrons and holes change the coefficient by 10 μV/K or more up to 10¹⁹ per cm³ at 900 K, and the second set's often at heavier doping and lower temperature too. Those values hang on the gap, and on giving electrons and holes the same relaxation time. r²SCAN usually makes a gap too narrow. HSE06 gives these bands a gap of 1.49 eV.", "The bands have a gap of 0.68 eV, against a gap of 0.70 eV without spin–orbit coupling.", "Within 0.3 eV of their bottom, the conduction bands have minima at a point near k = (1, 0.4, 0) (2 valleys). Here k is in the reciprocal axes of the conventional cell. Valleys with a barrier of under 15 meV between them count as one.", "The undoped values hang on the gap, and the coefficient above all on the assumption that electrons and holes have the same relaxation time. At 300 K the gap is too wide for the sums to give them."]}, "run_times": {"this_property": ["r²SCAN single point, 2 runs (7 atoms): 9 s (72 k-points) and 14 s (225 k-points) on 4 vCPUs (AMD EPYC).", "r²SCAN single point with band energies (7 atoms, 128 k-points, bands at 227 k-points): 13 s on 16 vCPUs (AMD EPYC).", "r²SCAN single point with band energies, 2 runs (7 atoms, 128 k-points): 12 s (bands at 29 k-points) and 12 s (bands at 15 k-points) on 4 vCPUs (AMD EPYC).", "r²SCAN+SOC single point with band energies, 3 runs (7 atoms, 120 k-points): from 26 s (bands at 64 k-points) to 48 s (bands at 212 k-points) on 16 vCPUs (Intel Xeon), summing to 1.9 min.", "BoltzTraP2, band interpolation and Boltzmann transport (7 atoms, 6 bands, 491 irreducible k-points): 5 s on 4 vCPUs (AMD EPYC).", "BoltzTraP2, band interpolation and search for valleys (7 atoms, 6 bands, 491 irreducible k-points): 4 s on 4 vCPUs (AMD EPYC).", "Together these used 38 vCPU-minutes."]}}